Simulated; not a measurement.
{"formula": "PrNpO2I2", "space_group": "P4mm", "property": "relaxed structure and formation energy", "method": {"name": "r²SCAN+rVV10", "program": "our DFT code", "known_error": "On compounds of Pa to Cm in our tests, with or without rVV10, it missed over 50 measured formation enthalpies by 0.07 to 0.08 eV per atom and 147 volumes by 2.2% on average."}, "notes": ["A learned potential took the relaxation's first steps, and DFT finished it. No distortion of lower symmetry was looked for, except any that an order of spins or orbitals brings, so the crystal may be unstable against one.", "The hull is built from a list of measured and predicted phases of these elements, in the same method. Most of those were relaxed by a learned potential and then loosely by DFT, which in a few left the potential's cell as it was.", "A label such as I1 counts that element's sites, in the structure's order.", "Our list of phases has no other structure of this formula, so none was compared.", "Pr is calculated as trivalent, with its 4f electrons held in the core, so their moment and levels are left out. Its PAW file is pslibrary's, regenerated with an added f projector that was set by agreement with VASP.", "Holding 4f in the core leaves false steps in formation energy from one lanthanide to the next. In our tests against measurement, and relative to La₂O₃, the sesquioxides in plain r²SCAN are bound too weakly by 0.4 eV for each Pr, 0.25 for Nd and 0.1 for Sm, and too strongly by up to 0.1 for Tb to Er and 0.2 for Tm. Gd's and Lu's, with 4f in the valence, are 0.15 and 0.2 too weak on that scale. The steps are smaller in alloys. The energy above the hull mostly cancels these steps. A frozen 4f shell overstates the lanthanides' contraction. In our r²SCAN tests against measured cells, insulators' volumes were typically 2% too large with Pr or Nd and 1 to 2% too small with Dy to Tm, against 0.5% too large with Y, La or Lu. Pr's filled 4f level can really lie above the anions' bands, and narrow the gap greatly. Pr₂O₃'s measured optical gap is 3.9 eV (quoted by Boust et al., arXiv:2110.00400), while in our test HSE06 gave 5.3 with Pr's 4f shell frozen.", "A partly filled 5f shell has several states in r²SCAN, and a calculation can end in one that is up to 0.1 eV per atom above the lowest, with another gap and another ranking of the magnetic orders.", "The moments on neptunium are the spins alone, without the orbital moment, which opposes the spin and is usually as large or larger. The real moments on neptunium, and their order, may be quite different, or they may vanish.", "Neptunium has no stable isotope, so this crystal is radioactive.", "Its gap is called direct or indirect in the zone of the magnetic cell, which is twice as large as the crystal's primitive cell and folds its bands. r²SCAN puts the filled 5f levels of neptunium too high and the empty ones too low, so the real gap may be much wider than r²SCAN's, as it was by 1.5 to 2 eV in our tests of three dioxides.", "r²SCAN+rVV10 can choose the wrong magnetic order, or give one to a crystal that really has none."], "structure": {"cell": {"a": 4.07, "c": 9.168}, "sites": [["Pr", "1a", 0, 0, 0], ["Np", "1b", 0.5, 0.5, 0.2616], ["O", "2c", 0.5, 0, 0.1313], ["I", "1a", 0, 0, 0.4579], ["I", "1b", 0.5, 0.5, 0.7957]], "relaxed_in": "r²SCAN+rVV10", "before_relaxation": {"source": "a calculated one from the Open Quantum Materials Database", "space_group": "P4mm", "cell": {"a": 4.091, "c": 9.317}, "sites": [["Pr", "1a", 0, 0, 0], ["Np", "1b", 0.5, 0.5, 0.2599], ["O", "2c", 0.5, 0, 0.1271], ["I", "1a", 0, 0, 0.4583], ["I", "1b", 0.5, 0.5, 0.7966]]}}, "values": {"formation_energy_eV_per_atom": -2.807, "energy_above_hull_meV_per_atom": 28, "band_gap_eV": 1.37, "gap_is_direct": false, "least_direct_gap_eV": 1.4, "density_g_per_cm3": 7.26, "volume_Å3_per_atom": 25.31, "magnetic_order_without_4f_moments": "antiferromagnetic", "kind_of_order_is_decided_in_this_method": true, "net_moment_without_4f_moments_μB_per_formula_unit": 0.0, "dimensions_of_bonding": 2, "is_polar": true, "nearest_neighbours_Å": {"Np–O": 2.36, "Pr–O": 2.36, "Np–I": 3.39, "Pr–I": 3.43}, "neighbours": {"Pr": "4 O at 2.36 Å and 4 I at 3.43 Å [PrO₄I₄ square antiprism; 1 more I at 4.20 Å]", "Np": "4 O at 2.36 Å and 4 I at 3.39 Å [NpO₄I₄ square antiprism]", "O": "2 Np at 2.36 Å and 2 Pr at 2.36 Å", "I1": "4 Np at 3.39 Å", "I2": "4 Pr at 3.43 Å"}, "shortest_distances_of_other_pairs_Å": {"Pr–Np": 3.75}, "lowest_mixture_of_other_formulas": [{"formula": "NpOI", "space_group": "P4/nmm", "share_of_atoms": 0.5, "formation_energy_eV_per_atom": -2.71, "structure_is_from": "the Materials Project"}, {"formula": "PrOI", "space_group": "P4/nmm", "share_of_atoms": 0.5, "formation_energy_eV_per_atom": -2.961, "structure_is_from": "the Materials Project"}], "energy_above_that_mixture_meV_per_atom": 28}, "notes_on_the_results": {"notes": ["Through its 4 O and 4 I, Pr shares faces with 4 Pr, edges with 4 Np, and corners with 4 Pr. Through its 4 O and 4 I, Np shares faces with 4 Np, edges with 4 Pr, and corners with 4 Np.", "The strongest bonds, judged by their lengths, form layers, and the shortest contact between those is I–I at 4.23 Å.", "The formation energy is relative to double hcp Pr, α-Np, O₂ molecules and solid I₂.", "Its bands and formation energy have no values with spin–orbit coupling, since VASP, which has to add it for this crystal, doesn't find our DFT code's gap, or its lack of one."]}, "run_times": {"relaxation_and_ground_state": ["The learned potential PET-OMat, first guess at the structure, which DFT may not use (6 atoms): 7 s on 4 vCPUs (Intel Xeon).", "Our DFT code, r²SCAN+rVV10 single point, 20 runs (spin-polarised): from 32 s (6 atoms, 72 k-points, light settings) to 2.8 min (6 atoms, 252 k-points) on 4 vCPUs (Intel Xeon), summing to 22 min.", "Our DFT code, r²SCAN+rVV10 single point (12 atoms, 147 k-points, spin-polarised): 44 s on 16 vCPUs (Intel Xeon).", "Our DFT code, r²SCAN+rVV10 relaxation, 6 runs (spin-polarised): from 28 s (6 atoms, 576 k-points, 2 steps) to 3.5 min (6 atoms, 256 k-points, 9 steps) on 16 vCPUs, summing to 12 min.", "Our DFT code, r²SCAN+rVV10 single point with band energies, 2 runs (12 atoms, 147 k-points, spin-polarised): 23 s (bands at 19 k-points) and 25 s (bands at 52 k-points) on 16 vCPUs (AMD EPYC)."]}}